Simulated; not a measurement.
{"formula": "CuGa3As2Te2", "space_group": "P-4m2", "property": "Raman spectrum", "method": {"name": "harmonic modes at Γ, from force constants by displacements in r²SCAN+rVV10, and Born charges and Raman tensors by perturbation theory in r²SCAN, with Placzek's formula for a powder's areas at 532 nm and 300 K, off resonance", "program": "The DFT code, with our own scripts for the modes, their symmetries and their areas", "known_error": "In our tests on 40 insulators, half of 110 measured Raman lines were met within 1.4%, and nine in ten within 7%."}, "notes": ["Strongest means of largest area. Widths aren't calculated, and a narrow line may stand taller.", "Only a few kinds of bond are examined in naming a mode's motion, so it may also stretch others.", "The values leave out spin–orbit coupling.", "The remaining notes are on the crystal's structure and ground state.", "r²SCAN+rVV10 puts Cu's and Ag's filled d levels too high, so such a compound's gap is typically 0.6 to 1.1 eV too narrow, and can close.", "With spin–orbit coupling a gap in r²SCAN+rVV10 is usually too narrow, so it needn't be nearer the real one than the gap without."], "caution": "Some of these results are doubtful; see the notes after them.", "structure": {"cell": {"a": 4.098, "c": 11.733}, "sites": [["Cu", "1a", 0, 0, 0], ["Ga", "1d", 0, 0, 0.5], ["Ga", "2f", 0.5, 0.5, 0.2653], ["As", "2g", 0, 0.5, 0.3822], ["Te", "2g", 0, 0.5, 0.8742]], "relaxed_in": "r²SCAN+rVV10", "starting_structure": "a calculated one, made by putting other elements into a structure from the Materials Project or the Crystallography Open Database and relaxing it with the learned potential PET-OMat"}, "values": {"lines_allowed_by_symmetry": 14, "strongest_line_cm-1": null, "strongest_line_percent_of_area": null, "strongest_line_efficiency_1e-9_per_cm_per_sr": null, "total_efficiency_1e-9_per_cm_per_sr": null, "lines": [{"frequency_cm-1": 50, "symmetry": "E", "area_percent_of_strongest": null, "kinetic_energy_and_motion": "Te 47%, Cu 29%"}, {"frequency_cm-1": 60, "symmetry": "E", "area_percent_of_strongest": null, "kinetic_energy_and_motion": "Ga 47%, Te 31%, As 22%"}, {"frequency_cm-1": 75, "symmetry": "E", "area_percent_of_strongest": null, "kinetic_energy_and_motion": "Ga 55%, As 37%"}, {"frequency_cm-1": 106, "symmetry": "A1", "area_percent_of_strongest": null, "kinetic_energy_and_motion": "Te 58%, Ga 29%"}, {"frequency_cm-1": 116, "symmetry": "B2", "area_percent_of_strongest": null, "kinetic_energy_and_motion": "As 29%, Cu 24%, Te 24%"}, {"frequency_cm-1": 174, "symmetry": "B2", "area_percent_of_strongest": null, "kinetic_energy_and_motion": "Cu 66%, Te 26%; stretches Cu–Te"}, {"frequency_cm-1": 188, "symmetry": "E", "area_percent_of_strongest": null, "kinetic_energy_and_motion": "Cu 61%, Te 39%; stretches Cu–Te"}, {"frequency_cm-1": 188, "symmetry": "A1", "area_percent_of_strongest": null, "kinetic_energy_and_motion": "As 53%, Te 35%"}, {"frequency_cm-1": 200, "symmetry": "E", "area_percent_of_strongest": null, "kinetic_energy_and_motion": "Ga 62%, Te 38%"}, {"frequency_cm-1": 235, "symmetry": "B2", "area_percent_of_strongest": null, "kinetic_energy_and_motion": "Ga 87%"}, {"frequency_cm-1": 244, "symmetry": "E", "area_percent_of_strongest": null, "kinetic_energy_and_motion": "As 57%, Ga 43%; stretches Ga–As"}, {"frequency_cm-1": 252, "symmetry": "E", "area_percent_of_strongest": null, "kinetic_energy_and_motion": "As 52%, Ga 48%; stretches Ga–As"}, {"frequency_cm-1": 260, "symmetry": "A1", "area_percent_of_strongest": null, "kinetic_energy_and_motion": "Ga 59%, As 33%; stretches Ga–As"}, {"frequency_cm-1": 261, "symmetry": "B2", "area_percent_of_strongest": null, "kinetic_energy_and_motion": "Ga 53%, As 47%; stretches Ga–As"}], "optical_modes_by_where_symmetry_allows_them": {"Raman": "3A1", "Raman and infrared": "4B2 + 7E"}, "mean_electronic_permittivity": 12.24}, "ground_state": {"method": "r²SCAN+rVV10", "program": "dft", "energy_above_hull_meV_per_atom": 16, "magnetic_order": "none"}, "notes_on_the_results": {"notes": ["In r²SCAN+rVV10 the least direct gap is only 0.40 eV, under our limit of 0.7 eV, below which a response of third order depends strongly on the gap, and may not be converged. So the lines' areas are unsettled, and nothing that rests on them counts as a value.", "By the unsettled areas, the line of largest area, at 260 cm⁻¹ and of symmetry A1, has an efficiency of 10760 × 10⁻⁹ per cm and steradian, and 28% of the area of all the transverse lines. Together, they have 38290 × 10⁻⁹ per cm and steradian.", "The line at 60 cm⁻¹ is 75% as strong as the strongest, so the calculation's error could make them change places.", "In the vibration at 260 cm⁻¹, with the largest move of an atom taken as 0.1 Å, the first-order changes of length include −0.04 to +0.10 Å for Ga–As (2.47 Å long), +0.02 Å for Cu–Te (2.53 Å long) and −0.08 Å for Ga–Te (2.62 Å long).", "For the three strongest lines by the unsettled areas, the sites with at least 15% of the kinetic energy are: Ga2 (59%) and As (33%) in the A1 line at 260 cm⁻¹; Ga2 (46%), Te (31%) and As (22%) in the E line at 60 cm⁻¹; As (53%) and Te (35%) in the A1 line at 188 cm⁻¹. An element's sites are numbered in the structure's order.", "With a least direct gap of only 0.40 eV in r²SCAN+rVV10, the Raman strengths are rough, and in our test a gap of 1.2 eV gave ZnO the wrong strongest line. They grow fast as a gap narrows, so any error in the gap shows in them, and a laser of 2.33 eV that is near the real gap, or above it, gives other strengths, by resonance.", "Polar modes are given at their transverse frequencies, with only the Raman area that is scattered within about 15 cm⁻¹ of those. Their longitudinal and oblique waves scatter at other frequencies, up to 271 cm⁻¹, and are left out of the lines, the total and the shares.", "A separate calculation of its harmonic spectrum, by frozen waves, found no imaginary mode at its own wavevectors."]}, "run_times": {"this_property": ["r²SCAN+rVV10 finite-difference Γ-point phonons with their ground state (8 atoms, 196 k-points): 79 s on 16 vCPUs (AMD EPYC).", "r²SCAN DFPT permittivity and Born charges with their ground state (8 atoms, 196 k-points, further k-points of its own for the field's response): 2.9 min on 4 vCPUs (AMD EPYC 9R45).", "r²SCAN DFPT Raman tensors and χ⁽²⁾ with their ground state (8 atoms, 72 k-points, 1,536-point k-mesh for the density and further k-points of its own for the field's response): 28 min on 16 vCPUs (AMD EPYC).", "Together these used 8.0 vCPU-hours."]}}